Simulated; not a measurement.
{"formula": "Cs2NbSCl5", "space_group": "I4mm", "property": "band gap under pressure", "method": {"name": "r²SCAN+rVV10, from cells of slightly less and more volume with the shape and atoms relaxed, at 0 K", "program": "dft", "known_error": "In our tests of r²SCAN on nine mostly stiff crystals without moments, the gap's dE/d ln V was on average 1.0 eV from the measured one and its dE/dP 7 meV per GPa, though a soft crystal's error per GPa can be many times that."}, "notes": ["The remaining notes are on the crystal's structure and ground state.", "The gap of a halide in r²SCAN+rVV10 is typically 25 to 35% too narrow, by our tests."], "caution": "Some of these results are doubtful; see the notes after them.", "structure": {"cell": {"a": 7.179, "c": 10.374}, "sites": [["Cs", "4b", 0, 0.5, 0], ["Nb", "2a", 0, 0, 0.2287], ["S", "2a", 0, 0, 0.0172], ["Cl", "2a", 0, 0, 0.4798], ["Cl", "8c", 0.2371, 0.2371, 0.2525]], "relaxed_in": "r²SCAN+rVV10", "starting_structure": "a calculated one from the Alexandria database"}, "values": {"gap_slope_with_pressure_meV_per_GPa": -60.8, "gap_slope_with_log_volume_eV": 0.97, "least_direct_gap_slope_with_log_volume_eV": 0.93, "hydrostatic_bulk_modulus_GPa": 16.0}, "ground_state": {"method": "r²SCAN+rVV10", "program": "dft", "energy_above_hull_meV_per_atom": 0, "band_gap_eV": 2.16, "magnetic_order": "none"}, "notes_on_the_results": {"notes": ["With 2% less and more volume (steps of 0.02 in ln V), and the shape and atoms relaxed, the pressure changes by +0.34 and −0.30 GPa, which is a bulk modulus of 16.0 GPa. Each 1% of volume changes a by 0.30% and c by 0.41%.", "The r²SCAN+rVV10 gap changes by −20 meV when squeezed and by +19 meV when stretched, so dE/d ln V is 0.97 eV and dE/dP is −60.8 meV per GPa.", "The least direct gap changes by −19 meV when squeezed and by +18 meV when stretched, so its dE/d ln V is 0.93 eV and its dE/dP is −58.1 meV per GPa.", "A slope of under 1 eV in the volume is within the method's error, so even its sign is unsure."]}, "run_times": {"this_property": ["r²SCAN+rVV10 relaxation in a fixed cell, 5 runs (9 atoms, 144 k-points): from 5 s (1 step) to 16 s (6 steps) on 16 vCPUs, summing to 49 s.", "r²SCAN+rVV10 single point with band energies, 3 runs (9 atoms, 75 k-points, bands at 32 k-points): 16 to 25 s each on 4 vCPUs (Intel Xeon), summing to 61 s.", "Together these used 17 vCPU-minutes."]}}